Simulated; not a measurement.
{"formula": "RbVBrCl4", "space_group": "C2/m", "property": "magnetic ground state among collinear orders", "method": {"name": "r²SCAN+U+rVV10 (U = 1 eV on V)", "program": "dft", "known_error": "On oxides and halides with a U in our tests, it told rightly whether a magnet has a net moment or is an antiferromagnet in 158 of 184, missed measured ordered moments by 0.3 μB on average, and gave an order to 10 of 11 that really have none. Its competing phases and elements may have used any of our builds. Put on one zero, their energies agreed within 0.13 meV per atom in nine of ten, but about one magnetic run in fifty ended in another state."}, "notes": ["The moments are spins alone, and a site's is that within a sphere whose radius is about 0.4 of its atom's shortest bond.", "A label such as Cl3 counts that element's sites, in the structure's order.", "In our tests on five chlorides and bromides, the gap in r²SCAN with a U was up to 1.5 eV too narrow.", "A U can give moments to a compound with one d electron that really has none, as it does the metal SrVO₃, and VO₂, whose ions really pair."], "caution": "Some of these results are doubtful; see the notes after them.", "values": {"magnetic_order": "ferromagnetic", "kind_of_order_is_decided_in_this_method": false, "net_moment_μB_per_formula_unit": 1.0, "magnetisation_T": 0.05, "site_moments_μB": {"V": 0.94, "Cl3": -0.04}, "list_of_orders": [{"order": "spins opposed in none of the V–V pairs at 5.42 Å, all at 5.50 Å and none at 6.99 Å", "energy_meV_per_magnetic_atom": 0.0}, {"order": "parallel spins", "energy_meV_per_magnetic_atom": 0}, {"order": "spins opposed in none of the V–V pairs at 5.42 Å, half at 5.50 Å and half at 6.99 Å", "energy_meV_per_magnetic_atom": 0.1}, {"order": "spins opposed in all of the V–V pairs at 5.42 Å, all at 5.50 Å and none at 6.99 Å", "energy_meV_per_magnetic_atom": 0.3}]}, "structure": {"cell": {"a": 15.695, "b": 7.14, "c": 9.091, "beta": 114.23}, "sites": [["Rb", "4i", 0.168, 0, 0.2505], ["V", "4i", 0.1708, 0, 0.7501], ["Br", "4i", 0.3033, 0, 0.6615], ["Cl", "4i", 0.0565, 0, 0.8483], ["Cl", "4i", 0.2794, 0, 0.9999], ["Cl", "8j", 0.12, 0.2616, 0.6227]], "relaxed_in": "r²SCAN+U+rVV10 (U = 1 eV on V)", "starting_structure": "a calculated one from the Alexandria database"}, "ground_state": {"method": "r²SCAN+U+rVV10", "program": "dft", "energy_above_hull_meV_per_atom": 108}, "notes_on_the_results": {"notes": ["By their coarse meshes of k-points, the list's energies can be several meV off.", "The lowest orders that were compared lie within 1 meV per magnetic atom of each other, so in this method the crystal would order only below about 10 K, if at all, unless other pairs of spins couple more strongly.", "The magnetic order is undecided, since the lowest states are too close to rank with confidence. One of them has opposed spins and no net moment, and the values are for another.", "This is the lowest state found from 16 collinear starts. The list's distances and energies, per V, are from rougher runs with fewer k-points, on the structure relaxed from parallel spins. With the full k-points, and relaxed only where that promised a gain, the best other state lies within 0.1 meV per V of it. In the rougher runs, an opposed order at +0.8 meV per V has a gap in r²SCAN+U+rVV10 that is 0.13 eV wider than parallel spins'. The list leaves out further states, from +0.3 up.", "The electrons with a U may settle in several states, and this is the lowest that a search found in this cell."]}}